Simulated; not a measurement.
{"guest": "Si", "face": "Al₃Sc(111)", "about": "Si in place of Al, from the face inwards. That bears on whether it gathers at the face of a growing film of Al3Sc, or is buried in it. The face was cut from the crystal with a = 4.09 Å, with Al and Sc outermost.", "method": "Plane-wave PAW DFT in VASP 6.6.1, with its usual datasets at 450 eV. rev-vdW-DF2 made the structures, from the proposals of the learned potential PET-MAD. RPBE, BEEF-vdW and r²SCAN+rVV10 are single points on those, with all lengths scaled to each one's own lattice. The face is an ideal one, in a small cell with no other defect, and energies are electronic unless they say otherwise. The slab is Al54Sc18, 12.0 Å thick with its lowest 24 atoms held, in a cell of 0.87 nm² by 25.3 Å. Its k-mesh is 2×2 shifted for structures and 4×4 shifted for energies, which are extrapolated from a Gaussian smearing of 0.2 eV, and have a dipole correction. The slab's runs have no spin, and each state was tested for a magnet from one start in rev-vdW-DF2. Against rev-vdW-DF2's, lengths are +1.1% in RPBE, +0.1% in BEEF-vdW, -0.3% in r²SCAN+rVV10. The guest is counted from solid Si, and the atom that it replaces from solid Al, which needn't be in equilibrium with this compound.", "search": "One Al atom was replaced in each of 3 of its planes. At each site, PET-MAD relaxed 32 starts up to 1.5 Å off the site, and DFT the lowest one or two that stayed within 2.4 Å of it and left the other atoms on theirs. Any structure in which whole planes of the film had slid was set aside, even if lower, since these values are for the unfaulted film. The guest may be lower between the atoms, on top of the face, or where a neighbour has filled the site, none of which is sought here, and nor is any barrier.", "known_errors": ["Our check against measurements, mostly quoted ones, had only lone atoms in pure metals, with no halogen and only two on a lattice site. It added the interstitials' zero-point energies. For the deepest H's energy against the enthalpy of solution in the bulk, in 14 cases (H), rev-vdW-DF2 was off by a mean 0.11 eV (24% of their mean size), and by 21% in the changes between them, which met our mark. The first figure is 42% in RPBE, 52% in BEEF-vdW and 23% in r²SCAN+rVV10. For the face's state against the deepest, beside the enthalpy of segregation, in 15 cases (C, S, Si and H), rev-vdW-DF2 was off by a mean 0.29 eV (23% of their mean size), and by 56% in the changes between them, which missed our mark. The first figure is 25% in RPBE, 25% in BEEF-vdW and 30% in r²SCAN+rVV10. Those on a lattice site were off by 0.70 eV (50%) and 0.75 eV (79%), against measurements that we had marked beforehand as weak.", "In random samples, the differences between a case's states and tops moved by a mean 0.01 eV (1% of their mean size) and at most 0.10 eV, in 174 cases, with two more k-points each way in rev-vdW-DF2. Lone atoms' formation energies then moved by a mean 0.01 eV (1% of their mean size) and at most 0.14 eV, in 171 cases. The Bader charges' grid wasn't tested.", "Our DFT code, a second code with its own datasets, differed on the energies between states and tops by a mean 0.02 eV (1% of their mean size) and at most 0.14 eV, in 122 cases, and in r²SCAN+rVV10 by a mean 0.02 eV (1% of their mean size) and at most 0.15 eV, in 122 cases. It didn't repeat the formation energies.", "On lattice sites, a larger slab moved those differences in rev-vdW-DF2 by a mean 0.11 eV (13% of their mean size) and at most 0.53 eV, in 18 cases, and the formation energies by a mean 0.09 eV (5% of their mean size) and at most 0.59 eV, in 20 cases.", "Between the atoms, a larger slab moved those differences in rev-vdW-DF2 by a mean 0.08 eV (4% of their mean size) and at most 0.37 eV, in 9 cases, and the formation energies by a mean 0.05 eV (4% of their mean size) and at most 0.20 eV, in 9 cases.", "With three times the starts, on the same potential, 1 of 119 states and 1 of 15 tops were new or over 0.05 eV lower."], "sites": [{"site_under_the_outermost_atoms_Å": 0.0, "the_guest_lies": "in the site", "formation_energy_eV": {"rev-vdW-DF2": -0.17, "RPBE": -0.14, "BEEF-vdW": -0.15, "r²SCAN+rVV10": -0.17, "range": "0.03 eV, 19% of their mean size", "signs": "agree"}, "energy_over_that_at_4.9_Å_eV": {"rev-vdW-DF2": -0.27, "RPBE": -0.29, "BEEF-vdW": -0.31, "r²SCAN+rVV10": -0.33, "range": "0.06 eV, 20% of their mean size", "signs": "agree"}, "in_rev-vdW-DF2": {"move_off_the_site_Å": 0.16, "height_over_the_clean_face's_outermost_atoms_Å": -0.16, "nearest_neighbours_Å": {"Sc": [2.82, 2.82, 2.95], "Al": [2.85, 2.86, 2.9, 2.9, 2.94, 2.95]}, "bader_charge_e": -1.22, "largest_move_of_a_film_atom_Å": 0.08, "it_and_its_neighbours_Å": "Si 0.00 0.00 -0.16; Sc 2.42 -1.43 -0.25; Sc -2.45 1.38 -0.25; Al 2.46 1.45 -0.07; Al 0.03 2.85 -0.07; Al 1.65 0.01 -2.55; Al -0.81 1.43 -2.55; Al -0.03 -2.94 -0.05; Al -2.53 -1.50 -0.05; Sc -0.84 -1.46 -2.58"}}, {"site_under_the_outermost_atoms_Å": 2.5, "the_guest_lies": "in the site", "formation_energy_eV": {"rev-vdW-DF2": -0.04, "RPBE": 0.03, "BEEF-vdW": 0.03, "r²SCAN+rVV10": 0.03, "range": "0.07 eV, of values near zero", "signs": "too near zero to tell"}, "energy_over_that_at_4.9_Å_eV": {"rev-vdW-DF2": -0.14, "RPBE": -0.12, "BEEF-vdW": -0.13, "r²SCAN+rVV10": -0.14, "range": "0.02 eV, 15% of their mean size", "signs": "agree"}, "in_rev-vdW-DF2": {"move_off_the_site_Å": 0.05, "height_over_the_clean_face's_outermost_atoms_Å": -2.56, "nearest_neighbours_Å": {"Sc": [2.74, 2.81, 2.82, 2.82], "Al": [2.85, 2.85, 2.93, 2.93, 2.99, 2.99, 3.03, 3.03]}, "bader_charge_e": -1.37, "largest_move_of_a_film_atom_Å": 0.15, "it_and_its_neighbours_Å": "Si 0.00 0.00 -2.56; Sc 0.83 1.43 -0.37; Sc -0.80 -1.38 -4.87; Sc 2.46 -1.37 -2.59; Sc -2.42 1.45 -2.59; Al 0.00 -2.85 -2.50; Al -2.47 -1.42 -2.50; Al -0.80 1.50 -4.95; Al 1.70 0.05 -4.95; Al 0.01 2.99 -2.56; Al 2.58 1.50 -2.56; Al -1.66 -0.01 -0.02; Al 0.82 -1.44 -0.02"}}, {"site_under_the_outermost_atoms_Å": 4.9, "the_guest_lies": "in the site", "formation_energy_eV": {"rev-vdW-DF2": 0.1, "RPBE": 0.15, "BEEF-vdW": 0.16, "r²SCAN+rVV10": 0.17, "range": "0.07 eV, 48% of their mean size", "signs": "agree"}, "in_rev-vdW-DF2": {"move_off_the_site_Å": 0.03, "height_over_the_clean_face's_outermost_atoms_Å": -4.95, "nearest_neighbours_Å": {"Sc": [2.79, 2.82, 2.83, 2.83], "Al": [2.9, 2.9, 2.9, 2.9, 2.92, 2.92, 2.97, 2.97]}, "bader_charge_e": -1.39, "largest_move_of_a_film_atom_Å": 0.11, "it_and_its_neighbours_Å": "Si 0.00 0.00 -4.95; Sc 0.81 1.41 -2.68; Sc -0.81 -1.40 -7.25; Sc -2.44 1.42 -4.93; Sc 2.45 -1.41 -4.93; Al -2.51 -1.45 -4.92; Al 0.00 -2.90 -4.92; Al 1.68 0.04 -7.31; Al -0.81 1.47 -7.31; Al 0.01 2.92 -4.96; Al 2.53 1.47 -4.96; Al -1.70 0.01 -2.51; Al 0.86 -1.46 -2.51"}}], "run_times": ["rev-vdW-DF2 single points on a crystal at several volumes in VASP, 3 runs (1 to 4 atoms): 364 to 396 s each on 16 vCPUs (AMD EPYC).", "RPBE single points on a crystal at several volumes in VASP, 3 runs (1 to 4 atoms): 19 to 30 s each on 16 vCPUs (AMD EPYC).", "BEEF-vdW single points on a crystal at several volumes in VASP, 3 runs (1 to 4 atoms): 347 to 408 s each on 16 vCPUs (AMD EPYC).", "r²SCAN+rVV10 single points on a crystal at several volumes in VASP, 3 runs (1 to 4 atoms): 100 to 367 s each on 16 vCPUs (AMD EPYC).", "a search with the learned potential PET-MAD, 4 runs (72 atoms): 52 to 96 s each on 16 vCPUs (AMD EPYC).", "rev-vdW-DF2 relaxation of a slab in VASP, with the learned potential PET-MAD choosing the steps, 5 runs (72 atoms): 397 to 670 s each on 16 vCPUs (AMD EPYC, Intel Xeon).", "rev-vdW-DF2 single point on a slab in VASP, with Bader's charges by critic2, 4 runs (72 atoms): 522 to 722 s each on 16 vCPUs (AMD EPYC).", "RPBE, BEEF-vdW and r²SCAN+rVV10 single points on a slab in VASP, 4 runs (72 atoms): 3,068 to 6,024 s each on 16 vCPUs (AMD EPYC, Intel Xeon).", "rev-vdW-DF2 test for spin in VASP, 4 runs (72 atoms): 767 to 1,016 s each on 16 vCPUs (AMD EPYC, Intel Xeon)."]}